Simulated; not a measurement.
{"formula": "BaNi2S3", "space_group": "P4_12_12", "property": "refractive index and optical absorption", "method": {"name": "r²SCAN by independent particles, moved to HSE06's gap, without excitons, local fields, phonons or spin–orbit coupling", "program": "dft"}, "notes": ["The onsets share the error of HSE06's gap. In our tests on eight compounds of Cr, Fe, Co or Ni without moments, HSE06's gap was always wider than the measured one, by 0.5 to 2.3 eV, about as much as it lay above plain r²SCAN's."], "caution": "Some of these results are doubtful; see the notes after them.", "values": {"refractive_index_at_long_wavelengths": 2.65, "electronic_permittivity": 7.0, "refractive_index_at_589_nm": 2.91, "refractive_index_at_589_nm_by_polarisation": {"across c": 2.77, "along c": 3.18}, "birefringence_at_long_wavelengths": 0.278, "birefringence_at_589_nm": 0.414, "abbe_number": null, "onset_of_direct_absorption_at_1_per_μm_eV": 2.53, "onset_above_band_gap_eV": 0.41, "onset_of_direct_absorption_at_10_per_μm_eV": 2.95, "direct_absorption_at_589_nm_per_μm": 0, "efficiency_of_an_ideal_solar_cell_0.5_μm_thick_by_direct_absorption_percent": 9.3}, "structure": {"cell": {"a": 6.503, "c": 11.927}, "sites": [["Ba", "4a", 0.1742, 0.1742, 0], ["Ni", "8b", 0.0096, 0.2522, 0.3749], ["S", "4a", 0.7407, 0.7407, 0], ["S", "8b", 0.1697, 0.2586, 0.7396]], "relaxed_in": "r²SCAN", "starting_structure": "a guess, made by putting other elements into another crystal's structure, and relaxing or resizing it with learned potentials"}, "ground_state": {"method": "r²SCAN", "program": "dft", "energy_above_hull_meV_per_atom": 36, "magnetic_order": "none"}, "notes_on_the_results": {"notes": ["The shift to HSE06's gap, of 1.67 eV, is probably set by d or f levels. It would then be false for the other transitions, and this spectrum far from the real one.", "Every transition is moved up by 1.67 eV, which makes the least direct gap 2.41 eV, as in HSE06. The band gap in HSE06 is 2.12 eV, and without phonons nothing is absorbed between the two.", "The transition across r²SCAN's least direct gap, at Γ, is forbidden or nearly so: its Kane energy 2|p|²/m is under 0.01 eV. The first transition at that point whose mean Kane energy is 1 eV or more lies 1.33 eV higher.", "Some polarisation reaches 1 per μm at 2.50 eV, and at 2.65 eV all of them do, a spread of 0.15 eV. By axis, it is first reached at 2.65 eV across c and 2.50 eV along c.", "Up to 9 eV, the mean ε₂, smoothed by 0.1 eV, has peaks of 8.7 at 4.4 eV and 5.9 at 7.0 eV.", "The mean index rises by 0.3214 from 656 to 486 nm, for an Abbe number of 6.0, which doesn't count, since the crystal absorbs at or near those wavelengths.", "Sunlight (AM1.5G) offers 12.1 mA/cm² above the band gap of 2.12 eV, of which a film 500 nm thick on a mirror, with no reflection at its front, absorbs 5.6 by direct transitions. With only the radiative loss of a perfect absorber with that gap, a film's efficiency would be 9.3%. That is as uncertain as the absorption near the edge.", "The shift exceeds the gap that it corrects, so the strength of the absorption near the edge is uncertain.", "The remaining notes are on the crystal's structure and ground state.", "At its size, the gap in r²SCAN is typically 20 to 40% too narrow, by our tests, and can be under half the real one."], "on_the_method": {"known_error": "In our test on pyrite, in which so large a shift was set by d levels, this method put the edge of absorption over 1 eV too high."}}, "run_times": {"this_property": ["HSE06 single point with band energies (24 atoms, 32 k-points, bands at 1 k-point): 33 s on 32 vCPUs (AMD EPYC).", "r²SCAN single point with independent-particle optics (24 atoms, 64 k-points, 284 bands, k·p interpolation between the k-points): 2.5 min on 4 vCPUs (AMD EPYC).", "r²SCAN single point with independent-particle optics (24 atoms, 64 k-points, 1 k-point for the optics, 94 empty bands): 64 s on 4 vCPUs (AMD EPYC).", "Together these used 32 vCPU-minutes."]}}